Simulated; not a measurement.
{"formula": "Sr6Co3ScO12", "space_group": "P1", "property": "electronic permittivity and Born charges", "method": {"name": "HSE06 perturbation theory, with the ions held, on the structure from r²SCAN+U (U = 2.3 eV on Co), in its magnetic order", "program": "dft", "known_error": "In our tests of HSE06 on 15 magnetic insulators, beside four in which it gave no value or didn't finish, the electronic permittivity was typically 6% from the measured one, and no crystal's mean error was much over 10%, except in two compounds of Eu, whose values were 20 and 51% too high."}, "notes": ["The indices and the reflectance, at normal incidence, hold well below the gap and above the vibrations, and the polarisability is by Clausius and Mossotti's relation. A single permittivity is a mean over directions, and the single index and the reflectance follow from the mean electronic permittivity. The principal indices are listed lowest first, and the birefringence is their spread.", "Tensors have x along a and y in the plane of a and b, and a Born tensor is that of the atom at its site's listed position, with a row for each direction of the field. An element's sites are numbered in the structure's order.", "The structure's stability wasn't tested in HSE06.", "The remaining notes are on the crystal's structure and ground state.", "In our tests on oxides, the gap in r²SCAN with a U missed measured ones by 0.5 eV on average, and was about as often too wide as too narrow.", "r²SCAN+U can choose the wrong magnetic order, or give one to a crystal that really has none.", "With a U, an order of the d orbitals can distort a crystal far more than it really does."], "caution": "The crystal's structure or ground state is in some doubt; see the notes after the results.", "structure": {"cell": {"a": 6.563, "b": 6.576, "c": 6.587, "alpha": 93.36, "beta": 93.43, "gamma": 93.48}, "sites": [["Sr", "1a", 0, 0, 0], ["Sr", "1a", 0.1294, 0.8692, 0.5035], ["Sr", "1a", 0.3663, 0.3647, 0.266], ["Sr", "1a", 0.4982, 0.2353, 0.7648], ["Sr", "1a", 0.6316, 0.7346, 0.6346], ["Sr", "1a", 0.8701, 0.4957, 0.1319], ["Co", "1a", 0.2476, 0.6141, 0.8838], ["Co", "1a", 0.752, 0.1164, 0.3846], ["Co", "1a", 0.9969, 0.3717, 0.6306], ["Sc", "1a", 0.4996, 0.8657, 0.134], ["O", "1a", 0.0316, 0.2066, 0.3488], ["O", "1a", 0.1568, 0.3349, 0.9172], ["O", "1a", 0.2143, 0.7084, 0.1668], ["O", "1a", 0.2752, 0.5183, 0.6035], ["O", "1a", 0.3427, 0.8975, 0.8473], ["O", "1a", 0.4678, 0.0234, 0.4205], ["O", "1a", 0.5319, 0.5798, 0.9759], ["O", "1a", 0.6564, 0.1519, 0.1018], ["O", "1a", 0.7224, 0.3972, 0.4798], ["O", "1a", 0.7849, 0.8328, 0.2919], ["O", "1a", 0.8452, 0.0866, 0.6641], ["O", "1a", 0.9672, 0.6483, 0.7919]], "relaxed_in": "r²SCAN+U (U = 2.3 eV on Co)", "starting_structure": "a guess, made by putting other elements into another crystal's structure, and relaxing or resizing it with learned potentials"}, "values": {"electronic_permittivity": 4.32, "refractive_index": 2.08, "principal_refractive_indices": [1.987, 1.997, 2.24], "birefringence": 0.253, "reflectance_below_the_gap": 0.123, "electronic_polarisability_Å3_per_formula_unit": 35.4, "electronic_permittivity_tensor": [[4.32, 0.33, 0.35], [0.33, 4.3, 0.37], [0.35, 0.37, 4.34]], "born_charges_e": [{"site": "Sr1", "mean": 2.65, "tensor": [[2.32, -0.35, -0.38], [-0.29, 2.82, 0.01], [-0.3, 0.03, 2.81]]}, {"site": "Sr2", "mean": 2.56, "tensor": [[2.56, -0.09, 0.08], [-0.34, 2.56, -0.34], [0.04, -0.14, 2.56]]}, {"site": "Sr3", "mean": 2.68, "tensor": [[2.91, -0.27, 0.01], [-0.28, 2.32, -0.36], [0.04, -0.33, 2.8]]}, {"site": "Sr4", "mean": 2.59, "tensor": [[2.64, -0.34, -0.35], [-0.09, 2.56, 0.05], [-0.16, 0.05, 2.56]]}, {"site": "Sr5", "mean": 2.69, "tensor": [[2.93, 0.03, -0.26], [0.04, 2.86, -0.29], [-0.3, -0.34, 2.28]]}, {"site": "Sr6", "mean": 2.58, "tensor": [[2.57, 0.07, -0.15], [0.04, 2.59, -0.15], [-0.33, -0.35, 2.57]]}, {"site": "Co1", "mean": 1.81, "tensor": [[1.71, 0.34, 0.44], [0.29, 1.85, 0.36], [0.33, 0.28, 1.87]]}, {"site": "Co2", "mean": 1.8, "tensor": [[1.75, 0.38, 0.37], [0.3, 1.79, 0.39], [0.25, 0.37, 1.87]]}, {"site": "Co3", "mean": 3.09, "tensor": [[3.25, 0.93, 0.91], [1.0, 2.89, 1.09], [0.99, 1.18, 3.12]]}, {"site": "Sc", "mean": 3.47, "tensor": [[3.36, 1.11, 1.16], [1.11, 3.46, 1.23], [1.17, 1.23, 3.6]]}, {"site": "O1", "mean": -2.1, "tensor": [[-2.37, -0.17, 0.24], [-0.33, -1.82, -0.24], [0.26, -0.3, -2.12]]}, {"site": "O2", "mean": -2.1, "tensor": [[-1.81, -0.24, -0.22], [-0.18, -2.45, 0.19], [-0.2, 0.2, -2.05]]}, {"site": "O3", "mean": -2.19, "tensor": [[-2.06, -0.36, 0.05], [-0.22, -1.92, -0.45], [0.15, -0.35, -2.59]]}, {"site": "O4", "mean": -2.12, "tensor": [[-2.32, -0.44, 0.12], [-0.35, -1.7, -0.26], [0.23, -0.24, -2.35]]}, {"site": "O5", "mean": -2.21, "tensor": [[-1.88, -0.44, -0.22], [-0.33, -2.64, 0.13], [-0.33, 0.02, -2.11]]}, {"site": "O6", "mean": -2.21, "tensor": [[-2.62, -0.37, 0.13], [-0.47, -1.91, -0.2], [0.04, -0.33, -2.1]]}, {"site": "O7", "mean": -2.2, "tensor": [[-2.6, 0.14, -0.36], [0.05, -2.06, -0.35], [-0.46, -0.21, -1.95]]}, {"site": "O8", "mean": -2.21, "tensor": [[-1.89, -0.2, -0.46], [-0.33, -2.11, 0.04], [-0.35, 0.15, -2.61]]}, {"site": "O9", "mean": -2.12, "tensor": [[-2.26, 0.11, -0.41], [0.26, -2.26, -0.27], [-0.44, -0.33, -1.85]]}, {"site": "O10", "mean": -2.19, "tensor": [[-2.06, 0.07, -0.35], [0.17, -2.54, -0.38], [-0.2, -0.48, -1.96]]}, {"site": "O11", "mean": -2.14, "tensor": [[-1.79, -0.23, -0.22], [-0.27, -2.18, 0.19], [-0.15, 0.28, -2.44]]}, {"site": "O12", "mean": -2.13, "tensor": [[-2.34, 0.31, -0.11], [0.22, -2.12, -0.37], [-0.28, -0.38, -1.93]]}]}, "ground_state": {"method": "r²SCAN+U", "program": "dft", "energy_above_hull_meV_per_atom": 1, "magnetic_order": "antiferromagnetic", "kind_of_order_is_decided_in_this_method": false}, "notes_on_the_results": {"notes": ["The remaining notes are on the crystal's structure and ground state.", "The crystal's structure is within 0.1 Å of space group R32.", "The crystal's relaxation began in space group R32 with 22 atoms in the primitive cell, and didn't keep that symmetry."]}, "run_times": {"this_property": ["HSE06 single point (44 atoms, 8 k-points, spin-polarised): 33 min on 16 vCPUs (Intel Xeon).", "HSE06 DFPT permittivity and Born charges with their ground state (44 atoms, 8 k-points, further k-points of its own for the field's response, spin-polarised): 46 min on 32 vCPUs (Intel Xeon).", "Together these used 33 vCPU-hours."]}}